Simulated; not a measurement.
{"formula": "K2CuUCl8", "space_group": "P2/m", "property": "relaxed structure and formation energy", "method": {"name": "r²SCAN+U (U = 1 eV on uranium)", "program": "dft", "known_error": "On oxides and halides of Ce and uranium in our tests, it missed measured formation enthalpies by 0.04 eV per atom on average."}, "notes": ["A learned potential took the relaxation's first steps, and DFT finished it. No distortion of lower symmetry was looked for, except any that an order of spins or orbitals brings, so the crystal may be unstable against one.", "The values with spin–orbit coupling rest on a further run, with no atom moved and the spins started along c. All the others leave it out.", "The hull is built from a list of measured and predicted phases of these elements, in the same method. Most of those were relaxed by a learned potential and then loosely by DFT, which in a few left the potential's cell as it was.", "The energies of the metals with a U, and of O₂, F₂ and Cl₂, each have a shift that is fitted to measured formation enthalpies.", "A label such as Cl1 counts that element's sites, in the structure's order.", "The formation energy is relative to bcc K, fcc Cu, uranium's fitted energy and Cl₂'s fitted energy.", "Our list of phases has no other structure of this formula, so none was compared.", "r²SCAN binds monovalent Cu in halides too weakly against divalent Cu and the metal, by 0.3 to 0.5 eV for each Cu atom in our tests against measurement. So it makes the real CuCl, CuBr and CuI unstable, and halides with less Cu too stable.", "The moments on uranium are the spins alone, without the orbital moment, which opposes the spin and is usually as large or larger. The real moments on uranium, and their order, may be quite different, or they may vanish.", "Uranium has no stable isotope, so this crystal is radioactive.", "Its two gaps alone don't show whether spin–orbit coupling has inverted the bands.", "The formation energy isn't corrected for spin–orbit coupling.", "In our tests on UO₂, CeO₂ and CeF₃, the gap in r²SCAN+U was about 1 to 3 eV too narrow (against the measured gaps in Chen and Kaltsoyannis, J. Phys. Chem. C 126, 11426, 2022; Lukens et al., Chemical Science, 2023; and Itoh et al., Journal of Luminescence, 2009).", "r²SCAN+U can choose the wrong magnetic order, or give one to a crystal that really has none."], "caution": "Some of these results are doubtful; see the notes after them.", "values": {"formation_energy_eV_per_atom": -1.768, "energy_above_hull_meV_per_atom": 76, "band_gap_eV": 0.19, "gap_is_direct": false, "least_direct_gap_eV": 0.22, "density_g_per_cm3": 2.82, "volume_Å3_per_atom": 32.54, "magnetic_order": "ferromagnetic", "kind_of_order_is_decided_in_this_method": false, "net_moment_μB_per_formula_unit": 1.0, "band_gap_with_spin_orbit_eV": 0.14, "dimensions_of_bonding": 3, "is_polar": false, "nearest_neighbours_Å": {"Cu–Cl": 2.12, "U–Cl": 2.55, "K–Cl": 3.07}, "neighbours": {"K": "6 Cl (2 at 3.07, 2 at 3.15 and 2 at 3.26 Å) [KCl₆ octahedron, angles 70 to 100°]", "Cu": "2 Cl at 2.12 Å (180° apart)", "U": "6 Cl (4 at 2.55 and 2 at 2.56 Å) [UCl₆ octahedron, angles 86 to 94°]", "Cl1": "1 Cu at 2.12 Å and 2 K at 3.07 Å", "Cl2": "1 U at 2.56 Å and 2 K at 3.15 Å", "Cl3": "1 U at 2.55 Å and 1 K at 3.26 Å"}, "lowest_mixture_of_other_formulas": [{"formula": "K2UCl6", "space_group": "P2_1/c", "share_of_atoms": 0.75, "formation_energy_eV_per_atom": -2.212, "structure_is_from": "Alexandria"}, {"formula": "CuCl2", "space_group": "C2/m", "share_of_atoms": 0.25, "formation_energy_eV_per_atom": -0.739, "structure_is_from": "the Materials Project"}], "energy_above_that_mixture_meV_per_atom": 76}, "structure": {"cell": {"a": 6.448, "b": 9.509, "c": 6.425, "beta": 97.61}, "sites": [["K", "2i", 0, 0.2289, 0], ["Cu", "1g", 0.5, 0, 0.5], ["U", "1h", 0.5, 0.5, 0.5], ["Cl", "2m", 0.2223, 0, 0.2831], ["Cl", "2n", 0.148, 0.5, 0.2615], ["Cl", "4o", 0.3707, 0.3034, 0.7197]], "relaxed_in": "r²SCAN+U (U = 1 eV on uranium)", "before_relaxation": {"source": "a calculated one from the Alexandria database", "space_group": "P2/m", "cell": {"a": 6.508, "b": 10.101, "c": 6.533, "beta": 99.64}, "sites": [["K", "2i", 0, 0.2282, 0], ["Cu", "1g", 0.5, 0, 0.5], ["U", "1h", 0.5, 0.5, 0.5], ["Cl", "2m", 0.2329, 0, 0.2642], ["Cl", "2n", 0.1513, 0.5, 0.2523], ["Cl", "4o", 0.3672, 0.3195, 0.7138]]}}, "notes_on_the_results": {"notes": ["Another state ties with parallel spins, which are shown by convention.", "The lowest orders that were compared lie within 1 meV per magnetic atom of each other, so in this method the crystal would order only below about 10 K, if at all, unless other pairs of spins couple more strongly.", "The magnetic order is undecided, since the lowest states are too close to rank with confidence.", "Occupations of the f shells' natural orbitals, out of 1 for each spin, with U = 1 eV on uranium: U, majority 1.00, 0.43, 0.22 × 2, 0.08, 0.07, 0.06 and minority 0.15, 0.14, 0.13, 0.07, 0.06 × 2, 0.00. These 5f orbitals are found without spin–orbit coupling, which would mix them, so the real states are combinations of them.", "The electrons with a U may settle in several states, and this is the lowest that a search found in this cell.", "The band gap is indirect, from the zone-boundary point k = (0, 0, 0.5) to the zone-boundary point k = (0.5, 0, 0). Both edges of the gap belong to the majority spin. The least direct gap within one spin lies at the zone-boundary point k = (0.5, 0, 0). Here k is in the reciprocal axes of the conventional cell."]}, "run_times": {"relaxation_and_ground_state": ["The learned potential PET-OMat, first guess at the structure, which DFT may not use (12 atoms): 9 s on 4 vCPUs (AMD EPYC).", "r²SCAN+U single point, 5 runs (12 atoms): from 35 s (16 k-points, spin-polarised, light settings) to 2.2 min (36 k-points, spin-polarised) on 4 vCPUs (Intel Xeon), summing to 6.3 min.", "r²SCAN+U single point, 19 runs (spin-polarised): from 21 s (12 atoms, 63 k-points, light settings) to 4.9 min (48 atoms, 18 k-points, light settings) on 16 vCPUs, summing to 17 min.", "r²SCAN+U search for the lowest filling of the orbitals, 2 runs (12 atoms, 8 k-points, spin-polarised, light settings): 50 to 69 s each on 4 vCPUs (Intel Xeon).", "r²SCAN+U relaxation (12 atoms, 48 k-points, spin-polarised, 9 steps): 4.3 min on 16 vCPUs (Intel Xeon).", "r²SCAN+U single point with band energies, 3 runs (12 atoms, spin-polarised): from 25 s (36 k-points, bands at 19 k-points) to 71 s (120 k-points, bands at 138 k-points) on 16 vCPUs (Intel Xeon), summing to 2.4 min.", "r²SCAN+U+SOC single point with band energies, 2 runs (12 atoms, 36 k-points): 2.6 min (bands at 19 k-points) and 8.0 min (with a search for the band edges over many further k-points) on 16 vCPUs (Intel Xeon).", "Together these used 9.8 vCPU-hours."]}}